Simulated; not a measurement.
{"formula": "CoIr2Pt", "space_group": "P4mm", "property": "magnetic ground state among collinear orders", "method": {"name": "r²SCAN", "program": "dft", "known_error": "On metals of V to Ni other than oxides and halides in our tests, it told rightly whether a magnet has a net moment or is an antiferromagnet in 82 of 96, made strong magnets' net moments 14% too large on average, and gave moments to 13 of 22 that have no magnetic order. Its competing phases and elements may have used any of our builds. Put on one zero, their energies agreed within 0.13 meV per atom in nine of ten, but about one magnetic run in fifty ended in another state."}, "notes": ["The moments are spins alone, and a site's is that within a sphere whose radius is about 0.4 of its atom's shortest bond.", "A label such as Ir1 counts that element's sites, in the structure's order.", "The values with spin–orbit coupling rest on a further run, with no atom moved and the spins started along c. All the others leave it out.", "r²SCAN puts the magnetic metals Cr, Fe and Co too low in energy beside many of their compounds, so one that has been made can seem unstable, most of all where that element is among its competing phases.", "Plain r²SCAN's moments in the antiferromagnetic metals that we tested were about right where the measured ones are large, but 1 to 2 μB too high where those are about 2 μB or less. Plain r²SCAN also gives moments, small or large, to many metals that have no magnetic order."], "caution": "Some of these results are doubtful; see the notes after them.", "structure": {"cell": {"a": 2.701, "c": 7.545}, "sites": [["Co", "1a", 0, 0, 0], ["Ir", "1a", 0, 0, 0.4857], ["Ir", "1b", 0.5, 0.5, 0.2374], ["Pt", "1b", 0.5, 0.5, 0.7566]], "relaxed_in": "r²SCAN", "starting_structure": "a calculated one from the Alexandria database"}, "values": {"magnetic_order": "antiferromagnetic", "kind_of_order_is_decided_in_this_method": false, "net_moment_μB_per_formula_unit": 0.0, "site_moments_μB": {"Co": [2.07, -2.07], "Ir1": [0.27, -0.27], "Ir2": [0.19, -0.19], "Pt": [0.3, -0.3]}, "with_spin_orbit": {"sizes_of_spin_moments_μB": {"Co": 2.05, "Ir": 0.24, "Pt": 0.3}}, "without_it_on_the_same_k_points": {"sizes_of_spin_moments_μB": {"Co": 2.06, "Ir": {"from": 0.2, "to": 0.32}, "Pt": 0.33}}, "list_of_orders": [{"order": "the ground state's order (spins opposed in none of the Co–Co pairs at 2.70 Å and all at 7.52 Å)", "energy_meV_per_magnetic_atom": -4.8}, {"order": "spins opposed in none of the Co–Co pairs at 2.70 Å and half at 7.52 Å", "energy_meV_per_magnetic_atom": -2.6}, {"order": "parallel spins", "energy_meV_per_magnetic_atom": 0}, {"order": "spins opposed in 1/4 of the Co–Co pairs at 2.70 Å and none at 7.52 Å", "energy_meV_per_magnetic_atom": 60}, {"order": "spins opposed in all of the Co–Co pairs at 2.70 Å and none at 7.52 Å", "energy_meV_per_magnetic_atom": 121}]}, "ground_state": {"method": "r²SCAN", "program": "dft", "energy_above_hull_meV_per_atom": 86}, "notes_on_the_results": {"notes": ["By their coarse meshes of k-points, the list's energies can be several meV off.", "The magnetic order is undecided, since the lowest states are too close to rank with confidence. One of them has a net moment of 1.9 μB per formula unit, and the values are for another. Spins are parallel out to 6.04 Å, and opposed in all of the Co–Co pairs at 7.55 Å and in none at 7.64 Å. The spins form alternating (001) layers, 7.5 Å apart.", "This is the lowest state found from 11 collinear starts. The list's distances and energies, per Co, are from rougher runs with fewer k-points, on the structure relaxed from parallel spins. With the two compared states relaxed and with the full k-points, this state lies 3.2 meV per Co below parallel spins. The list leaves out further states, from +94 up."]}}